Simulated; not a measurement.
{"material": "amorphous Zn₇₅Sn₁₆Ge₉ oxide", "family": "amorphous oxide semiconductors", "design": {"base": "Zn", "second": "Ge", "second_percent": 9, "third": "Sn", "third_percent": 16, "fourth": null, "fourth_percent": 0}, "nominal_atomic_percent": {"Ge": 4.0, "O": 55.56, "Sn": 7.11, "Zn": 33.33}, "method": "One cell of this glass, which learned potentials quenched from the melt and DFT then relaxed. One cell's values scatter about the glass's. Springs kept the hot anions from pairing. So fast a quench leaves more disorder than a real glass has, and the composition may really crystallise or unmix. VASP then calculated the cells in r²SCAN+rVV10 at one k-point, without spin. A cell counts as relaxed if no force is over 0.15 eV/Å. A learned potential proposes how the ions follow a strain or a field, and directions in which it slides are pinned. That can leave one cell's modulus a fifth too high. The moduli are Voigt's averages, an upper bound. Neighbours are counted within 1.32 times the cation's usual distance to its three nearest anions, and their means are over the cations. The mean bond length averages each kind of bond's median. The formation energy is from the elements' crystals and molecules, whose runs had their own cutoff and k-meshes, with no correction. The electrons' responses are plain r²SCAN's. ε∞ is from our DFT code, by perturbation theory on a 3×3×3 mesh, with the cells as VASP had relaxed them. The ions' part of κ is VASP's, with Born charges from a finite field at one k-point. The spectrum is VASP's, of independent electrons on a 3×3×3 mesh, with the empty bands raised by HSE06's shift. Tauc's line is fitted where α is 30,000 to 200,000 per cm, and no gap is given where it ends well below the cells' lowest transitions. The index is at 633 nm, from our DFT code's ε∞, with that spectrum's dispersion.", "check_against_measurements": {"summary": "Against measurements on dense films and bulk glasses of oxides and oxynitrides, this method's mean error, and its root-mean-square error in a change, were: density 1% low and 5% (45 cases); Young's modulus 18% low and 21% (29 cases); index 1% high and 3% (34 cases); dielectric constant κ 3% low and 37% (76 cases); Tauc gap 13% low and 23% (31 cases, and 1 with no value). Over amorphous materials of all sorts, they were 1% high and 2% for 50 bond lengths, and 1% high and 13% for 53 coordination numbers. No formation energy or thermal conductivity was compared. Those cases had ε∞ from VASP's finite field at one k-point, so the index and κ with our DFT code's ε∞ haven't been compared with measurements.", "properties": {"density": {"bar": "met", "least_change_taken_as_resolved": "12%"}, "Young's modulus": {"bar": "missed, with an error in a change of 21% (23% among films), against a bar of 11% and 64% for predicting no change", "least_change_taken_as_resolved": "26%"}, "refractive index": {"bar": "missed, with an error in a change of 4.1% among films, against a bar of 3.5% and 19% for predicting no change", "least_change_taken_as_resolved": "7%"}, "dielectric constant κ": {"bar": "missed, with an error in a change of 37% (45% among films), against a bar of 15% and 90% for predicting no change", "least_change_taken_as_resolved": "57%"}, "mean bond length": {"bar": "missed, with an error in a change of 2.7% among films, against a bar of 2% and 22% for predicting no change", "least_change_taken_as_resolved": "4%"}, "mean coordination number": {"bar": "missed, with an error in a change of 13% (15% among films), against a bar of 10% and 69% for predicting no change", "least_change_taken_as_resolved": "17%"}}}, "atoms_in_the_cell": {"Ge": 4, "O": 55, "Sn": 7, "Zn": 33}, "density_g_per_cm3": 5.774, "youngs_modulus_gpa": 109.703, "mean_coordination": 4.545, "mean_bond_length_angstrom": 1.988, "formation_energy_ev_per_atom": -1.649, "static_dielectric_constant": 12.289, "refractive_index": 2.099, "bulk_modulus_gpa": 101.199, "shear_modulus_gpa": 41.576, "electronic_dielectric_constant": 4.156, "hse06_gap_between_levels_at_gamma_ev": 2.23, "failures": [], "structure_from_the_learned_potential": {"cubic_cell_side_angstrom": 10.642, "positions_angstrom": {"Ge": [[8.241, 6.968, 3.35], [9.217, 1.664, 8.565], [7.921, 4.069, 3.438], [1.915, 6.381, 8.681]], "O": [[7.034, 4.339, 7.896], [9.439, 8.54, 6.574], [8.688, 3.194, 4.781], [0.245, 0.211, 1.792], [4.601, 6.323, 1.566], [0.533, 3.257, 1.325], [2.926, 0.88, 2.466], [5.945, 0.813, 2.84], [1.385, 9.511, 7.736], [7.85, 0.035, 0.981], [2.93, 9.821, 0.16], [8.576, 0.098, 3.904], [2.186, 8.297, 2.468], [9.688, 5.03, 6.668], [3.816, 0.54, 7.772], [10.538, 8.54, 10.497], [2.022, 1.573, 9.72], [9.791, 7.478, 4.056], [8.141, 7.946, 1.801], [4.283, 4.531, 6.067], [1.411, 5.619, 2.292], [9.969, 3.051, 9.395], [3.868, 9.32, 5.192], [4.364, 6.672, 4.451], [9.385, 1.853, 6.809], [1.285, 4.704, 8.719], [1.472, 2.293, 6.76], [0.532, 2.293, 4.002], [7.516, 5.646, 4.494], [6.183, 3.499, 0.421], [6.264, 6.716, 6.877], [3.67, 1.58, 5.222], [6.247, 1.631, 6.08], [3.623, 3.714, 3.079], [5.346, 8.917, 1.874], [4.548, 3.338, 8.321], [7.099, 8.231, 4.061], [3.123, 3.919, 0.258], [8.491, 2.794, 2.142], [2.446, 6.935, 10.217], [8.905, 5.464, 10.243], [6.188, 3.737, 3.284], [0.901, 10.112, 4.815], [5.171, 0.944, 10.62], [0.323, 6.954, 8.188], [6.294, 9.452, 6.517], [5.62, 6.035, 9.612], [8.703, 5.366, 2.436], [8.347, 8.429, 9.136], [1.313, 4.548, 4.962], [5.645, 8.979, 9.514], [10.017, 0.23, 9.176], [7.519, 1.441, 8.929], [1.492, 7.24, 5.377], [3.265, 6.437, 7.593]], "Sn": [[1.626, 3.802, 3.063], [4.874, 0.131, 6.134], [5.071, 5.339, 7.826], [7.085, 9.709, 2.647], [10.542, 3.325, 5.813], [10.203, 8.903, 8.403], [1.367, 3.333, 10.139]], "Zn": [[2.119, 8.961, 5.99], [6.341, 2.524, 7.769], [2.85, 5.908, 5.587], [9.424, 4.158, 0.984], [5.084, 4.461, 1.677], [6.812, 1.888, 1.367], [5.1, 4.911, 4.343], [4.104, 10.176, 9.354], [3.419, 2.886, 6.736], [1.015, 7.087, 3.47], [1.804, 0.703, 8.006], [5.566, 7.94, 5.4], [7.928, 1.349, 5.294], [1.7, 10.061, 3.056], [1.684, 8.437, 0.559], [4.076, 7.761, 2.901], [9.663, 10.181, 0.479], [10.369, 6.855, 6.072], [1.848, 0.701, 0.777], [2.853, 5.726, 1.017], [4.362, 10.549, 1.478], [6.778, 10.513, 9.944], [4.509, 2.687, 10.148], [8.856, 7.384, 0.083], [7.73, 5.427, 6.418], [4.4, 1.917, 3.43], [7.072, 4.783, 9.909], [9.862, 5.073, 8.608], [9.673, 9.423, 4.895], [1.801, 1.127, 5.072], [6.79, 8.303, 8.001], [5.28, 7.566, 0.175], [9.766, 1.419, 2.825]]}}, "structure_relaxed_by_dft": {"cubic_cell_side_angstrom": 10.615, "positions_angstrom": {"Ge": [[8.213, 6.945, 3.35], [9.193, 1.657, 8.541], [7.892, 4.047, 3.417], [1.927, 6.386, 8.654]], "O": [[7.017, 4.316, 7.871], [9.401, 8.527, 6.573], [8.667, 3.191, 4.769], [0.246, 0.194, 1.794], [4.601, 6.307, 1.578], [0.528, 3.221, 1.309], [2.903, 0.894, 2.475], [5.93, 0.803, 2.856], [1.396, 9.473, 7.73], [7.826, 0.034, 0.985], [2.923, 9.806, 0.17], [8.553, 0.093, 3.896], [2.184, 8.264, 2.467], [9.667, 5.025, 6.643], [3.815, 0.549, 7.737], [10.512, 8.505, 10.471], [2.03, 1.57, 9.687], [9.767, 7.454, 4.058], [8.124, 7.938, 1.808], [4.28, 4.511, 6.055], [1.369, 5.593, 2.266], [9.948, 3.054, 9.356], [3.863, 9.3, 5.153], [4.343, 6.65, 4.449], [9.361, 1.832, 6.783], [1.305, 4.703, 8.684], [1.458, 2.296, 6.754], [0.518, 2.285, 3.991], [7.476, 5.618, 4.472], [6.186, 3.487, 0.403], [6.259, 6.699, 6.86], [3.654, 1.589, 5.205], [6.227, 1.646, 6.055], [3.616, 3.72, 3.066], [5.334, 8.894, 1.866], [4.521, 3.336, 8.317], [7.072, 8.206, 4.068], [3.112, 3.91, 0.262], [8.467, 2.78, 2.127], [2.473, 6.93, 10.192], [8.898, 5.462, 10.213], [6.159, 3.707, 3.261], [0.898, 10.087, 4.814], [5.173, 0.939, 10.611], [0.322, 6.945, 8.173], [6.288, 9.449, 6.493], [5.603, 6.018, 9.596], [8.682, 5.353, 2.425], [8.305, 8.451, 9.135], [1.308, 4.542, 4.936], [5.605, 8.948, 9.472], [10.012, 0.232, 9.159], [7.497, 1.419, 8.917], [1.492, 7.221, 5.373], [3.276, 6.442, 7.56]], "Sn": [[1.623, 3.779, 3.041], [4.866, 0.142, 6.094], [5.064, 5.324, 7.806], [7.066, 9.679, 2.651], [10.512, 3.318, 5.795], [10.176, 8.885, 8.391], [1.363, 3.328, 10.096]], "Zn": [[2.128, 8.935, 5.978], [6.304, 2.5, 7.767], [2.839, 5.876, 5.576], [9.407, 4.153, 0.979], [5.103, 4.463, 1.652], [6.798, 1.865, 1.337], [5.058, 4.881, 4.315], [4.084, 10.165, 9.327], [3.404, 2.877, 6.729], [1.016, 7.051, 3.469], [1.797, 0.697, 7.979], [5.549, 7.913, 5.392], [7.91, 1.345, 5.285], [1.693, 10.025, 3.055], [1.681, 8.417, 0.563], [4.07, 7.753, 2.91], [9.633, 10.145, 0.485], [10.338, 6.845, 6.049], [1.835, 0.714, 0.779], [2.848, 5.718, 1.031], [4.345, 10.528, 1.49], [6.777, 10.444, 9.912], [4.493, 2.672, 10.138], [8.817, 7.373, 0.091], [7.707, 5.391, 6.389], [4.403, 1.927, 3.425], [7.075, 4.774, 9.871], [9.85, 5.083, 8.577], [9.648, 9.406, 4.894], [1.795, 1.128, 5.058], [6.769, 8.283, 7.97], [5.243, 7.554, 0.174], [9.738, 1.406, 2.813]]}}, "run_times": ["r²SCAN response to a field in our DFT code, 4 runs (99 atoms): 26 to 35 s each on one H100."]}